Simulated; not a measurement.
{"formula": "CaMgGa2", "space_group": "Pnma", "property": "orbital make-up of the electronic states", "method": {"name": "r²SCAN, with Löwdin's projections of the states", "program": "our DFT code", "known_error": "In our tests on 61 crystals, our DFT code and VASP agreed within 0.05 eV on a centre and 1 point on a share nine times in ten, but another choice of orbitals often changes a share by 10 to 60% of itself, and typically moves a centre by 0.1 eV, or by 0.3 for an early metal's d and 0.7 for a metal's p."}, "notes": ["Our DFT code projects the states on free atoms' orbitals, made orthogonal by Löwdin's method, and our own script averages over energy, so counts and shares are approximate.", "A shell's centre is the mean energy of the middle 80% of its filled states, over all its element's atoms, and its marks are the means around their 10% and 90% points. Its count includes its share of the bonds, so a formally empty shell has one too.", "Energies are from the Fermi level, and states are counted down to −17 eV. A shell may have gaps between its marks, so its centre is a mean and needn't be a level. Weight in a distant band can pull a mark far out, and the centre too.", "Densities of states are of both spins, and are converged to about 5%, except beside narrow peaks and in dips. Those at the Fermi level are averaged over about 0.1 eV, so beside a steep edge they take in its tail.", "The rest of the states lies in shells that aren't named, such as most elements' outer s, or in no orbital, as between the atoms. Most metals' empty p shells aren't projected on, so their neighbours' counts and shares take in part of that weight.", "The empty d shell of Ca is projected on for the shares, and not for the counts.", "The d shell of Ca is wide enough to take in part of the neighbours' states, so its weight at the Fermi level can be too high."], "values": {"filled_shells": {"Ga 4s": {"electrons_per_atom": 1.3, "centre_eV": -6.32, "lower_mark_eV": -8.6, "upper_mark_eV": -2.4}, "Ga 4p": {"electrons_per_atom": 3.0, "centre_eV": -2.17, "lower_mark_eV": -6.0, "upper_mark_eV": -0.4}}, "states_at_the_fermi_level_per_eV_per_atom": 0.39, "mean_states_per_eV_per_atom_in_ranges_from_the_fermi_level": {"−1.5 to 0 eV": 0.51, "−0.3 to 0 eV": 0.49, "0 to 0.3 eV": 0.33, "0 to 1.5 eV": 0.3}, "shares_at_the_fermi_level_percent": {"Ga 4p": 60, "Ca 3d": 25, "Ga 4s": 5, "the rest": 10}, "states_at_the_fermi_level_per_eV_per_atom_of_its_element": {"Ca 3d": 0.39, "Ga 4s": 0.037, "Ga 4p": 0.47}}, "structure": {"cell": {"a": 8.12, "b": 4.199, "c": 10.744}, "sites": [["Ca", "4c", 0.1324, 0.25, 0.1342], ["Mg", "4c", 0.4946, 0.25, 0.8899], ["Ga", "4c", 0.1635, 0.25, 0.8279], ["Ga", "4c", 0.2404, 0.25, 0.4302]], "relaxed_in": "r²SCAN", "starting_structure": "a calculated one from the Alexandria database"}, "ground_state": {"method": "r²SCAN", "program": "our DFT code", "energy_above_hull_meV_per_atom": 27, "magnetic_order": "none"}, "notes_on_the_results": {"notes": ["Within 1.5 eV of the Fermi level the density of states, per eV and atom and averaged over about 0.1 eV, is highest (0.61) at −0.55 eV. It stays above half of that from −2.38 to +0.33 eV, which reaches beyond those 1.5 eV. Within 1.5 eV of the Fermi level it is lowest (0.21) at +1.20 eV."]}, "run_times": {"this_property": ["Our DFT code, r²SCAN single point with density of states, 2 runs (16 atoms, 180 k-points, 768-point k-mesh for the density of states): 45 to 47 s each on 16 vCPUs (AMD EPYC).", "Of these, the runs added for the analysis of the shells (methods run: r²SCAN) used 13 vCPU-minutes.", "Of these, the runs added for the analysis of the Fermi level (methods run: r²SCAN) used 12 vCPU-minutes.", "A calculation may also rest on runs that weren't added for it."]}}